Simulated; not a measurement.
{"formula": "Ba5Sb4", "space_group": "Cmce", "property": "point defect", "of": {"defect": "Ge on Sb's site", "site": ["Sb", "8f", 0, 0.1129, 0.6127]}, "method": {"name": "HSE06 supercell at one k-point, with the atoms held where r²SCAN+rVV10 left them after a search in PBEsol, and corrected for its size", "program": "VASP 6.6.1, with our DFT code for the band gap and the permittivities, and pydefect 0.10.1 for the correction", "known_error": "Only two deep acceptors' levels were checked, which were 0.06 and 0.13 eV deeper than measured; it binds localised holes less deeply than our study in r²SCAN, by up to 2 eV in the widest gaps."}, "notes": ["Only the nearest neighbours are listed, so longer bonds may be left out."], "caution": "Some of these results are doubtful; see the notes after them.", "values": {"host_band_gap_eV": 0.73, "stable_charges": [0, -1], "further_charges_may_be_stable": true, "transition_levels": [{"charges": "0/-1", "above_valence_band_eV": 0.14, "below_conduction_band_eV": 0.58}]}, "structure": {"cell": {"a": 17.788, "b": 9.055, "c": 9.102}, "sites": [["Ba", "4a", 0, 0, 0], ["Ba", "16g", 0.1462, 0.1697, 0.3342], ["Sb", "8d", 0.1987, 0, 0], ["Sb", "8f", 0, 0.1129, 0.6127]], "relaxed_in": "r²SCAN+rVV10", "starting_structure": "a measured one from the Crystallography Open Database"}, "ground_state": {"method": "r²SCAN+rVV10", "program": "our DFT code", "energy_above_hull_meV_per_atom": 0, "magnetic_order": "none"}, "notes_on_the_results": {"notes": ["Charges from +1 to −1 were calculated, in a supercell of 54 atoms whose images lie 12.8 Å apart. There, at one mean-value k-point, away from Γ, VASP relaxed nine defect structures with PBEsol, and then, with r²SCAN+rVV10, the best at each charge that the defect held. A relaxation stops, often at its first step in the second functional, once it is predicted to gain under 4 meV more in the first or 8 meV in the second, and that gain is counted. One that runs out of steps may have up to 50 meV left. The size correction (after Kumagai and Oba) uses a static permittivity of 18 to 20 by axis. Of two sites it is on the one that is lowest at a charge of −1, by 0.76 eV in PBEsol. Its other charges were started only there, and on another site its levels may differ.", "VASP then ran HSE06 on two of the defect's structures and on the perfect cell, with the atoms held. Those are the states that were stable in r²SCAN or might become so, and the hybrid hasn't tested any other charge. The valence-band top is the perfect cell's highest level, moved by r²SCAN's step from its k-point to the true top, and the gap of 0.7 eV is HSE06's by our DFT code. These values leave out spin–orbit coupling, which narrows the ground state's gap by 0.02 eV.", "As the Fermi level rises through the gap, the defect's charge goes from 0 to −1. (0/−1) lies 0.14 eV above the valence-band top and 0.58 eV below the conduction-band bottom. No positive state was found to be stable in the gap (but no starting structure put a second hole into the first one's distortion).", "Counting from the valence-band top, the study from r²SCAN+rVV10's energies, in the same gap, has (0/−1) at 0.13 eV. That study's energy at a charge of 0 isn't plain r²SCAN's, whose self-interaction tends to spread a carrier. The trapped hole's energy is taken from its orbital, as calculated in the same structure without that carrier.", "At a charge of −1, it has 1 Sb at 2.82 Å, where Sb had 1 Sb at 2.90 Å. At a charge of 0, with one unpaired electron and 58% of the atoms' spin on one Ge, it has 1 Sb at 2.73 Å, where Sb had 1 Sb at 2.90 Å.", "The remaining notes are on the crystal's structure and ground state.", "In r²SCAN+rVV10, a gap as narrow as this crystal's is often half the real one, or less."]}, "run_times": {"this_property": ["Our DFT code, r²SCAN single point, 2 runs (18 atoms): 23 s (3×3×3 k-mesh) and 34 s (72 k-points) on 4 vCPUs (Intel Xeon).", "Our DFT code, r²SCAN single point with band energies, 2 runs (18 atoms, 36 k-points): 17 s (bands at 52 k-points) and 17 s (bands at 46 k-points) on 16 vCPUs (AMD EPYC).", "Our DFT code, r²SCAN single point with band energies, 2 runs (18 atoms, 36 k-points): 26 s (bands at 7 k-points) and 2.1 min (bands at 33 k-points) on 4 vCPUs (Intel Xeon).", "Our DFT code, HSE06 single point with band energies (18 atoms, 3×3×3 k-mesh, bands at 5 k-points): 6.2 min on 32 vCPUs (AMD EPYC).", "Our DFT code, r²SCAN single point with band energies (18 atoms, 36 k-points, bands at 4 k-points): 33 s on 4 vCPUs (AMD EPYC).", "Our DFT code, r²SCAN DFPT Γ-point phonons, permittivity and Born charges with their ground state (18 atoms, 36 k-points, further k-points of its own for the field's response): 2.6 min on 16 vCPUs (AMD EPYC).", "pydefect, finite-size charge corrections, 17 runs: 2 to 4 s each on 4 vCPUs (AMD EPYC), summing to 46 s.", "Its runs, timed or not, include those on the perfect crystal, and the semilocal search for the defect's structures."]}}